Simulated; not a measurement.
{"formula": "SrYAgSe3", "space_group": "Cmcm", "property": "shifts of the vibrations at Γ with pressure", "method": {"name": "harmonic modes at Γ, from force constants by displacements in r²SCAN+rVV10, in cells with 2% less and more volume, with the shape and atoms relaxed", "program": "The DFT code, with our own scripts for the modes and their slopes", "known_error": "In our tests on 14 insulators without moments, half of 62 measured slopes, all under 10 cm⁻¹ per GPa, were met within 0.4, and nine in ten within 1.1."}, "notes": ["A Grüneisen parameter is −d ln ν/d ln V, and a slope is that times the frequency over the bulk modulus, both at zero pressure and 0 K.", "Under 50 cm⁻¹ neither a Grüneisen parameter nor a slope counts as a value, since a small error in the forces can change them much.", "In our tests, two codes' Grüneisen parameters differed by up to 0.15 for lines above 170 cm⁻¹, and mostly by up to 0.4 for those from 90 to 150, and none under 90 was compared. For a line near 90 cm⁻¹ that pressure softens fast, they were −5.9 and −4.4.", "Polar modes are taken at their transverse frequencies.", "Wavevectors q are in the reciprocal axes of the conventional cell. After ≡ comes the shortest equivalent one.", "The remaining notes are on the crystal's structure and ground state.", "r²SCAN+rVV10 puts Cu's and Ag's filled d levels too high, so such a compound's gap is typically 0.6 to 1.1 eV too narrow, and can close."], "caution": "Some of these results are doubtful; see the notes after them.", "values": {"highest_mode_slope_cm-1_per_GPa": 4.2, "highest_mode_gruneisen_parameter": 1.11, "least_gruneisen_parameter_of_modes_from_50_cm-1": 0.71, "modes": [{"frequency_cm-1": 43, "symmetry": "B1u", "allowed_in": "infrared", "gruneisen_parameter": null, "slope_cm-1_per_GPa": null, "kinetic_energy_and_motion": "Sr 40%, Se 32%, Y 22%"}, {"frequency_cm-1": 50, "symmetry": "B1g", "allowed_in": "Raman", "gruneisen_parameter": null, "slope_cm-1_per_GPa": null, "kinetic_energy_and_motion": "Ag 63%, Se 21%, Sr 16%"}, {"frequency_cm-1": 56, "symmetry": "Ag", "allowed_in": "Raman", "gruneisen_parameter": 2.2, "slope_cm-1_per_GPa": 2.4, "kinetic_energy_and_motion": "Ag 53%, Se 31%, Sr 17%"}, {"frequency_cm-1": 60, "symmetry": "Au", "allowed_in": "neither Raman nor infrared", "gruneisen_parameter": 1.6, "slope_cm-1_per_GPa": 1.8, "kinetic_energy_and_motion": "Se 63%, Y 37%"}, {"frequency_cm-1": 63, "symmetry": "B3u", "allowed_in": "infrared", "gruneisen_parameter": 1.7, "slope_cm-1_per_GPa": 2.1, "kinetic_energy_and_motion": "Ag 52%, Se 37%"}, {"frequency_cm-1": 66, "symmetry": "B3g", "allowed_in": "Raman", "gruneisen_parameter": 2.4, "slope_cm-1_per_GPa": 3.0, "kinetic_energy_and_motion": "Ag 38%, Se 34%, Sr 28%"}, {"frequency_cm-1": 79, "symmetry": "B3g", "allowed_in": "Raman", "gruneisen_parameter": 1.9, "slope_cm-1_per_GPa": 2.9, "kinetic_energy_and_motion": "Sr 59%, Ag 32%"}, {"frequency_cm-1": 82, "symmetry": "B1u", "allowed_in": "infrared", "gruneisen_parameter": 1.6, "slope_cm-1_per_GPa": 2.5, "kinetic_energy_and_motion": "Se 49%, Ag 24%"}, {"frequency_cm-1": 84, "symmetry": "B2u", "allowed_in": "infrared", "gruneisen_parameter": 1.4, "slope_cm-1_per_GPa": 2.3, "kinetic_energy_and_motion": "Ag 46%, Se 37%, Y 16%"}, {"frequency_cm-1": 89, "symmetry": "B1g", "allowed_in": "Raman", "gruneisen_parameter": 1.9, "slope_cm-1_per_GPa": 3.2, "kinetic_energy_and_motion": "Sr 61%, Se 22%, Ag 17%"}, {"frequency_cm-1": 92, "symmetry": "B1u", "allowed_in": "infrared", "gruneisen_parameter": 2.4, "slope_cm-1_per_GPa": 4.2, "kinetic_energy_and_motion": "Se 33%, Sr 30%, Y 20%"}, {"frequency_cm-1": 98, "symmetry": "B3u", "allowed_in": "infrared", "gruneisen_parameter": 2.4, "slope_cm-1_per_GPa": 4.5, "kinetic_energy_and_motion": "Sr 73%, Y 17%"}, {"frequency_cm-1": 107, "symmetry": "Ag", "allowed_in": "Raman", "gruneisen_parameter": 1.5, "slope_cm-1_per_GPa": 3.1, "kinetic_energy_and_motion": "Sr 72%, Ag 16%"}, {"frequency_cm-1": 116, "symmetry": "B2u", "allowed_in": "infrared", "gruneisen_parameter": 1.9, "slope_cm-1_per_GPa": 4.3, "kinetic_energy_and_motion": "Sr 69%, Se 27%"}, {"frequency_cm-1": 117, "symmetry": "B2g", "allowed_in": "Raman", "gruneisen_parameter": 1.6, "slope_cm-1_per_GPa": 3.5, "kinetic_energy_and_motion": "Se 100%"}, {"frequency_cm-1": 124, "symmetry": "B1g", "allowed_in": "Raman", "gruneisen_parameter": 1.9, "slope_cm-1_per_GPa": 4.6, "kinetic_energy_and_motion": "Se 78%, Sr 18%"}, {"frequency_cm-1": 129, "symmetry": "B3g", "allowed_in": "Raman", "gruneisen_parameter": 1.8, "slope_cm-1_per_GPa": 4.4, "kinetic_energy_and_motion": "Se 91%"}, {"frequency_cm-1": 131, "symmetry": "Au", "allowed_in": "neither Raman nor infrared", "gruneisen_parameter": 1.6, "slope_cm-1_per_GPa": 4.1, "kinetic_energy_and_motion": "Y 63%, Se 37%"}, {"frequency_cm-1": 136, "symmetry": "B3u", "allowed_in": "infrared", "gruneisen_parameter": 1.7, "slope_cm-1_per_GPa": 4.5, "kinetic_energy_and_motion": "Y 55%, Se 38%"}, {"frequency_cm-1": 140, "symmetry": "B2u", "allowed_in": "infrared", "gruneisen_parameter": 1.7, "slope_cm-1_per_GPa": 4.5, "kinetic_energy_and_motion": "Y 62%, Se 22%"}, {"frequency_cm-1": 144, "symmetry": "B1u", "allowed_in": "infrared", "gruneisen_parameter": 2.4, "slope_cm-1_per_GPa": 6.6, "kinetic_energy_and_motion": "Y 56%, Se 40%"}, {"frequency_cm-1": 149, "symmetry": "Ag", "allowed_in": "Raman", "gruneisen_parameter": 1.1, "slope_cm-1_per_GPa": 3.3, "kinetic_energy_and_motion": "Se 93%"}, {"frequency_cm-1": 161, "symmetry": "B3g", "allowed_in": "Raman", "gruneisen_parameter": 1.3, "slope_cm-1_per_GPa": 3.9, "kinetic_energy_and_motion": "Se 92%"}, {"frequency_cm-1": 162, "symmetry": "B1u", "allowed_in": "infrared", "gruneisen_parameter": 1.6, "slope_cm-1_per_GPa": 5.0, "kinetic_energy_and_motion": "Se 52%, Y 39%"}, {"frequency_cm-1": 169, "symmetry": "Ag", "allowed_in": "Raman", "gruneisen_parameter": 1.4, "slope_cm-1_per_GPa": 4.5, "kinetic_energy_and_motion": "Se 72%, Ag 25%; stretches Ag–Se"}, {"frequency_cm-1": 169, "symmetry": "B2u", "allowed_in": "infrared", "gruneisen_parameter": 1.2, "slope_cm-1_per_GPa": 4.0, "kinetic_energy_and_motion": "Se 93%"}, {"frequency_cm-1": 172, "symmetry": "B1g", "allowed_in": "Raman", "gruneisen_parameter": 1.33, "slope_cm-1_per_GPa": 4.4, "kinetic_energy_and_motion": "Se 79%, Ag 17%; stretches Ag–Se"}, {"frequency_cm-1": 173, "symmetry": "B3u", "allowed_in": "infrared", "gruneisen_parameter": 1.3, "slope_cm-1_per_GPa": 4.4, "kinetic_energy_and_motion": "Se 79%, Ag 17%; stretches Ag–Se"}, {"frequency_cm-1": 185, "symmetry": "Ag", "allowed_in": "Raman", "gruneisen_parameter": 1.05, "slope_cm-1_per_GPa": 3.8, "kinetic_energy_and_motion": "Se 92%; stretches Ag–Se"}, {"frequency_cm-1": 186, "symmetry": "B3g", "allowed_in": "Raman", "gruneisen_parameter": 1.06, "slope_cm-1_per_GPa": 3.8, "kinetic_energy_and_motion": "Se 74%, Ag 25%; stretches Ag–Se"}, {"frequency_cm-1": 188, "symmetry": "B1u", "allowed_in": "infrared", "gruneisen_parameter": 0.97, "slope_cm-1_per_GPa": 3.5, "kinetic_energy_and_motion": "Se 48%, Y 32%, Ag 19%; stretches Ag–Se"}, {"frequency_cm-1": 192, "symmetry": "B2u", "allowed_in": "infrared", "gruneisen_parameter": 0.71, "slope_cm-1_per_GPa": 2.6, "kinetic_energy_and_motion": "Y 68%, Se 26%"}, {"frequency_cm-1": 195, "symmetry": "B2u", "allowed_in": "infrared", "gruneisen_parameter": 1.11, "slope_cm-1_per_GPa": 4.2, "kinetic_energy_and_motion": "Se 49%, Y 33%, Ag 17%; stretches Ag–Se"}], "bulk_modulus_GPa": 52, "percent_change_of_axes_for_1_percent_of_volume": {"a": 0.26, "b": 0.39, "c": 0.36}}, "structure": {"cell": {"a": 4.163, "b": 13.716, "c": 10.627}, "sites": [["Ag", "4c", 0, 0.4723, 0.25], ["Sr", "4c", 0, 0.7547, 0.25], ["Y", "4a", 0, 0, 0], ["Se", "4c", 0, 0.0892, 0.25], ["Se", "8f", 0, 0.3584, 0.0548]], "relaxed_in": "r²SCAN+rVV10", "starting_structure": "a calculated one, made by putting other elements into a structure from the Materials Project or the Crystallography Open Database and relaxing it with the learned potential PET-OMat"}, "ground_state": {"method": "r²SCAN+rVV10", "program": "dft", "energy_above_hull_meV_per_atom": 9, "magnetic_order": "none"}, "notes_on_the_results": {"notes": ["Its harmonic spectrum, by frozen waves, leaves it unsettled whether any mode is imaginary. The lowest came out at 6i cm⁻¹ at the zone-boundary point q = (1, 0, 0) ≡ (0, 1, 0).", "The remaining notes are on the crystal's structure and ground state.", "The crystal lies 9 meV per atom above another structure of this formula, one from Alexandria in space group P2_1/m."]}, "run_times": {"this_property": ["r²SCAN+rVV10 relaxation in a fixed cell, 6 runs (12 atoms, 144 k-points): from 8 s (1 step) to 26 s (3 steps) on 16 vCPUs, summing to 1.7 min.", "r²SCAN+rVV10 finite-difference Γ-point phonons with their ground state, 3 runs (12 atoms, 81 k-points): 50 s to 3.6 min each on 16 vCPUs, summing to 5.2 min.", "Together these used 1.8 vCPU-hours."]}}